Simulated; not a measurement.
{"formula": "VBO4", "space_group": "P-1", "property": "Bader charges", "method": {"name": "r²SCAN, with Bader's analysis of the density", "program": "our DFT code", "known_error": "In our tests on over 100 crystals, our DFT code's and VASP's mean charges of an element differed by 0.01 e in the median, and by about 0.3 e at most, in perchlorates, where our DFT code's match a calculation with all the electrons."}, "notes": ["Sites are numbered by element in the order of the structure's list, and are given only where an element's atoms differ by 0.05 e or more.", "A Bader charge is not an oxidation state: in a salt it's usually smaller, and in an alloy it also counts how the atoms share the space.", "Our own script averages the atoms' charges, and gives any maximum of the density on a bond between two like atoms of a non-metal or metalloid to those atoms.", "The remaining notes are on the crystal's structure and ground state.", "In our tests on thirteen oxides of pentavalent V, the gap in r²SCAN was from 13% narrower than the measured one to 30% wider, and more often wider."], "structure": {"cell": {"a": 7.872, "b": 7.894, "c": 8.219, "alpha": 106.56, "beta": 116.89, "gamma": 93.32}, "sites": [["V", "2i", -0.0034, 0.3497, 0.2343], ["V", "2i", 0.3087, 0.1876, 0.9009], ["V", "2i", 0.4314, 0.7805, 0.5337], ["B", "2i", 0.0041, 0.7424, 0.4332], ["B", "2i", 0.3165, 0.9262, 0.1031], ["B", "2i", 0.3927, 0.4595, 0.2462], ["O", "2i", -0.0088, 0.2354, 0.3808], ["O", "2i", 0.0614, 0.4512, 0.6879], ["O", "2i", 0.1317, 0.1604, 0.6702], ["O", "2i", 0.1594, 0.7671, 0.0117], ["O", "2i", 0.2003, 0.8115, 0.4696], ["O", "2i", 0.2238, 0.4027, 0.2663], ["O", "2i", 0.2391, 0.0522, 0.9975], ["O", "2i", 0.344, 0.4076, 0.0447], ["O", "2i", 0.387, 0.0221, 0.3112], ["O", "2i", 0.4676, 0.6535, 0.3469], ["O", "2i", 0.4587, 0.6436, 0.6649], ["O", "2i", 0.4808, 0.867, 0.0823]], "relaxed_in": "r²SCAN", "starting_structure": "a calculated one from the Alexandria database"}, "values": {"mean_charges_e": {"V": 2.34, "B": 2.45, "O": -1.2}, "charges_of_unlike_sites_e": {"O1": -1.19, "O2": -1.18, "O3": -1.2, "O4": -1.21, "O5": -1.18, "O6": -1.22, "O7": -1.18, "O8": -1.2, "O9": -1.23, "O10": -1.21, "O11": -1.15, "O12": -1.21}, "mean_basin_volumes_Å3": {"V": 7.5, "B": 1.2, "O": 15.4}}, "ground_state": {"method": "r²SCAN", "program": "our DFT code", "energy_above_hull_meV_per_atom": 47, "magnetic_order": "none"}, "notes_on_the_results": {"notes": ["The remaining notes are on the crystal's structure and ground state.", "Another structure of this formula, one from the Materials Project in space group I-4, lies 30 meV per atom below the crystal."]}, "run_times": {"this_property": ["Our DFT code, r²SCAN single point with Bader charges (36 atoms, 100 k-points): 39 s on 16 vCPUs (AMD EPYC)."]}}